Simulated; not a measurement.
{"formula": "InAlSn", "space_group": "F-43m", "property": "relaxed structure and formation energy", "method": {"name": "r²SCAN", "program": "dft", "known_error": "On alloys and other crystals with few anions or none in our tests, it missed measured formation enthalpies by 0.05 eV per atom and volumes by 1.5% on average. Its competing phases and elements may have used any of our builds. Put on one zero, their energies agreed within 0.13 meV per atom in nine of ten, but about one magnetic run in fifty ended in another state."}, "notes": ["A learned potential took the relaxation's first steps, and DFT finished it. No distortion of lower symmetry was looked for, except any that an order of spins or orbitals brings, so the crystal may be unstable against one.", "The values with spin–orbit coupling rest on a further run, with no atom moved. All the others leave it out.", "The hull is built from a list of measured and predicted phases of these elements, in the same method. Most of those were relaxed by a learned potential and then loosely by DFT, which in a few left the potential's cell as it was.", "The states at the Fermi level are averaged over about 0.1 eV.", "Our list of phases has no other structure of this formula, so none was compared.", "r²SCAN puts grey tin, the reference for Sn, about 0.1 eV per atom too far below white tin, the metal (against the real difference in Mehl et al., arXiv:2010.07168). So a metal's formation energy can be about 0.1 eV too high for each Sn atom, as our fit to measured intermetallics also finds, with a wide scatter. That changes its energy above the hull only where elemental Sn is a competing phase."], "values": {"formation_energy_eV_per_atom": 0.125, "energy_above_hull_meV_per_atom": 125, "cohesive_energy_eV_per_atom": 2.96, "band_gap_eV": 0.0, "states_at_fermi_level_per_eV_per_atom": 0.21, "unenhanced_sommerfeld_coefficient_mJ_per_K2_per_mol_of_atoms": 0.49, "density_g_per_cm3": 5.56, "volume_Å3_per_atom": 25.91, "magnetic_order": "none", "formation_energy_with_spin_orbit_eV_per_atom": 0.125, "band_gap_with_spin_orbit_eV": 0.0, "states_at_fermi_level_with_spin_orbit_per_eV_per_atom": 0.21, "dimensions_of_bonding": 3, "is_polar": false, "nearest_neighbours_Å": {"Al–Sn": 2.93, "In–Al": 2.93}, "neighbours": {"In": "4 Al at 2.93 Å and 6 Sn at 3.39 Å", "Al": "4 In at 2.93 Å and 4 Sn at 2.93 Å", "Sn": "4 Al at 2.93 Å and 6 In at 3.39 Å"}, "lowest_mixture_of_other_formulas": [{"formula": "Al", "share_of_atoms": 0.333}, {"formula": "In", "share_of_atoms": 0.333}, {"formula": "Sn", "share_of_atoms": 0.333}], "energy_above_that_mixture_meV_per_atom": 125}, "structure": {"cell": {"a": 6.775}, "sites": [["In", "4a", 0, 0, 0], ["Al", "4c", 0.25, 0.25, 0.25], ["Sn", "4b", 0.5, 0.5, 0.5]], "relaxed_in": "r²SCAN", "before_relaxation": {"source": "a calculated one from the Alexandria database", "space_group": "F-43m", "cell": {"a": 6.827}, "sites": [["In", "4a", 0, 0, 0], ["Al", "4c", 0.25, 0.25, 0.25], ["Sn", "4b", 0.5, 0.5, 0.5]]}}, "notes_on_the_results": {"notes": ["The formation energy is relative to tetragonal In, fcc Al and grey Sn.", "No moments survive from a start with parallel spins.", "It has no gap, as the valence and conduction bands overlap, by at least 0.27 eV.", "With spin–orbit coupling it has no gap, as the valence and conduction bands overlap by at least 0.26 eV. Without it there is none, as they overlap by at least 0.27 eV. The two overlaps come from different k-points, so a change in them needn't all be the coupling's."]}, "run_times": {"relaxation_and_ground_state": ["The learned potential PET-MAD, first guess at the structure, which DFT may not use (3 atoms): 10 s on 4 vCPUs (AMD EPYC).", "r²SCAN single point, 3 runs (3 atoms): from 5 s (5×5×5 k-mesh, spin-polarised) to 10 s (432 k-points, light settings) on 4 vCPUs (Intel Xeon), summing to 23 s.", "r²SCAN relaxation, 3 runs (3 atoms): from 9 s (8×8×8 k-mesh, 3 steps) to 23 s (14×14×14 k-mesh, 4 steps) on 4 vCPUs (Intel Xeon), summing to 43 s.", "r²SCAN single point with band energies, 4 runs (3 atoms, 8×8×8 k-mesh): from 7 s (bands at 58 k-points) to 19 s (bands at 300 k-points) on 4 vCPUs (Intel Xeon), summing to 49 s.", "r²SCAN single point with density of states (3 atoms, 12×12×12 k-mesh): 16 s on 4 vCPUs (Intel Xeon).", "r²SCAN+SOC single point with density of states (3 atoms, 12×12×12 k-mesh): 7 s on 16 vCPUs (AMD EPYC).", "r²SCAN+SOC single point with band energies (3 atoms, 12×12×12 k-mesh, bands at 10 k-points): 22 s on 4 vCPUs (Intel Xeon).", "Together these used 13 vCPU-minutes."]}}